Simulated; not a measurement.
{"formula": "GdAgGe", "space_group": "P-62m", "property": "relaxed structure and ground state", "method": {"name": "PBE+D3", "program": "dft", "in_general": "The crystal is relaxed with density functional theory in a plane-wave PAW code, using PBE+D3, with spin. That is PBE, a GGA functional, with the D3(BJ) correction for dispersion forces. DFT starts from a learned potential's guess (PET-MAD or PET-OMat) where that lies near the starting structure, and from the starting structure too where the guess goes far. A few collinear magnetic orders are tried wherever a moment survives, and the relaxation keeps the starting symmetry unless such an order lowers it. All this is at 0 K, for perfectly ordered crystals, without zero-point energy, spin–orbit coupling or a Hubbard U."}, "structure": {"cell": {"a": 7.109, "c": 4.214}, "sites": [["Gd", "3f", 0.4168, 0, 0], ["Ag", "3g", 0.7507, 0, 0.5], ["Ge", "1a", 0, 0, 0], ["Ge", "2d", "1/3", "2/3", 0.5]], "relaxed_in": "PBE+D3", "starting_structure": "a measured one from the Crystallography Open Database", "before_relaxation": {"space_group": "P-62m", "cell": {"a": 7.165, "c": 4.234}, "sites": [["Gd", "3f", 0.4167, 0, 0], ["Ag", "3g", 0.7513, 0, 0.5], ["Ge", "1a", 0, 0, 0], ["Ge", "2d", "1/3", "2/3", 0.5]]}}, "values": {"volume_Å3_per_atom": 20.49, "density_g_per_cm3": 9.12, "formation_energy_eV_per_atom": -0.7, "band_gap_eV": 0.0, "magnetic_order": "antiferromagnetic", "net_spin_moment_μB_per_formula_unit": 0.0, "largest_atomic_spin_moment_μB": 6.98}, "measured": ["Measured at an unlisted temperature: a = 7.165 Å and c = 4.234 Å (Gibson et al., Journal of Alloys and Compounds, 1996; COD 1509361). The relaxed volume is 2.0% smaller. In the measured cell, the relaxed fractional coordinates put every atom within 0.01 Å of its measured place."], "notes_on_the_results": {"notes": ["Relaxed GdAgGe: space group P-62m, 9 atoms in the primitive cell, 20.49 Å³ per atom, 9.12 g/cm³", "Neighbours: Gd has 5 Ge (1 at 2.96 and 4 at 3.00 Å), 6 Ag (2 at 3.17 and 4 at 3.33 Å) and 4 Gd at 3.70 Å. Ag has 4 Ge (2 at 2.72 and 2 at 2.75 Å), 2 Ag at 3.07 Å and 6 Gd (2 at 3.17 and 4 at 3.33 Å). Ge1 has 6 Ag at 2.75 Å and 3 Gd at 2.96 Å. Ge2 has 3 Ag at 2.72 Å and 6 Gd at 3.00 Å.", "Formation energy: −0.700 eV per atom, from hcp Gd (space group P6_3/mmc, antiferromagnetic in PBE+D3, unlike the real metal), fcc Ag (space group Fm-3m) and Ge (space group Fd-3m).", "Magnetism: undecided, since the lowest states are too close to rank with confidence. One has a net moment of 7.0 μB per formula unit, and the results here are for another, which is antiferromagnetic, with no net moment. Spins are opposed in 1/3 of the Gd–Gd pairs at 3.70 Å and in none at 4.21 Å. The spins form (100) layers 1.0 to 2.6 Å apart, three up and three down. The moments within atomic spheres, whose radii are about 0.4 of each atom's shortest bond and so grow with it, are Gd ±6.98, Ge2 ±0.03 μB.", "This is the lowest state found from nine collinear starts. On the structure relaxed from parallel spins, rougher runs with fewer k-points give the states these energies in meV per Gd, by the share of Gd–Gd pairs that are opposed: this order (1/3 at 3.70 Å, none at 4.21 Å and 2/3 at 5.13 Å), −1.8; parallel, 0; 2/3 at 3.70 Å, none at 4.21 Å and 2/3 at 5.13 Å, +1.4; 2/3 at 3.70 Å, none at 4.21 Å and none at 5.13 Å, +2.1. With the full k-points, and relaxed only where that promised a gain, this state lies 2.5 meV per Gd below parallel spins. Relaxing this order promised next to no gain, so its structure is the one to which the parallel start relaxed. The list leaves out further states, from +3.4 up.", "Band gap (PBE+D3): none, as the valence and conduction bands overlap, by at least 0.20 eV. The density of states at the Fermi level, averaged over about 0.1 eV, is 0.12 per eV per atom."]}, "run_times": {"this_calculation": ["PBE+D3 single point, 9 runs (spin-polarised): from 10 s (9 atoms, 96 k-points) to 30 s (9 atoms, 576 k-points) on 4 vCPUs (AMD EPYC), summing to 2.6 min.", "PBE+D3 single point, 7 runs (18 atoms, spin-polarised): from 20 s (180 k-points, light settings) to 2.0 min (288 k-points) on 16 vCPUs, summing to 4.7 min.", "PBE+D3 relaxation (9 atoms, 225 k-points, spin-polarised, 7 steps): 31 s on 4 vCPUs (AMD EPYC).", "PBE+D3 single point with band energies, 3 runs (18 atoms, 288 k-points, spin-polarised): from 45 s (bands at 10 k-points) to 2.0 min (bands at 30 k-points) on 16 vCPUs, summing to 4.5 min.", "s-dftd3, D3 dispersion energies at several volumes (9 atoms): 1 s on 4 vCPUs (Intel Xeon).", "Together these used 2.7 vCPU-hours."]}}